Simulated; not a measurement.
{"formula": "PuBr2", "space_group": "P-3m1", "property": "electric field gradients and quadrupole couplings", "method": {"name": "r²SCAN+rVV10", "program": "dft", "known_error": "In our tests on 74 crystals, none a known magnet or with a U, 83 quadrupole couplings lay typically 10% from the measured ones, but small ones can be far off, and in four salts with nearly degenerate d orbitals Fe's Mössbauer splittings were mostly 1.6 to 3 times too large."}, "notes": ["The gradients are for atoms at rest. Vzz is the tensor's principal value of largest size. A coupling is the size of eQVzz/h, for the isotope's tabulated quadrupole moment Q (Stone, IAEA, INDC(NDS)-0833, 2021).", "Spin–orbit coupling is left out, which can move the gradients at and beside Pu. In our tests it moved some heavy elements' by next to nothing, and Bi's in Bi₂Se₃ by over half.", "The gradients are those of the magnetic state, whose order, uneven filling of the orbitals or slight distortion can give a site a gradient or an asymmetry that the structure's symmetry forbids. Where it makes a site's atoms differ, the largest is given. An NQR line leaves out the hyperfine field of that order, which would split it.", "The remaining notes are on the crystal's structure and ground state.", "A partly filled 5f shell has several states in r²SCAN, and a calculation can end in one that is up to 0.1 eV per atom above the lowest, with another gap and another ranking of the magnetic orders. In our tests, r²SCAN's volumes for metals with moments on plutonium ran from 6% too small to 10% too large. In our tests, r²SCAN put plutonium's dihalides, Pu₂Cl₅ and Pu₂Br₅ 50 to 150 meV per atom below mixtures of the metal and the trihalide. That is doubtful, since a study of the phase diagram of Pu and PuCl₃ found no lower chloride (Los Alamos report LADC-5728).", "The ground state's moments on plutonium are the spins alone, without the orbital moments that spin–orbit coupling brings. The real moments on plutonium, and their order, may be quite different, and in many such metals they vanish.", "DFT can miss strong correlation in the 5f bands of plutonium, so the real states at the Fermi level may be quite different.", "Without a U, r²SCAN+rVV10 can turn an insulating oxide or halide with moments into a metal.", "r²SCAN+rVV10 can give a metal moments that are too large, or that the real one lacks, and can choose the wrong order."], "caution": "The crystal's structure or ground state is in some doubt; see the notes after the results.", "values": {"sites": {"Pu": {"Vzz_1e21_V_per_m2": null}, "Br": {"Vzz_1e21_V_per_m2": 3.25, "asymmetry": 0.0, "Vzz_axis": "along c", "isotope": "79Br", "quadrupole_coupling_size_MHz": 24.2, "highest_NQR_line_MHz": 12.1}}}, "structure": {"cell": {"a": 3.907, "c": 6.898}, "sites": [["Pu", "1a", 0, 0, 0], ["Br", "2d", "1/3", "2/3", 0.2762]], "relaxed_in": "r²SCAN+rVV10", "starting_structure": "a calculated one from the Alexandria database"}, "ground_state": {"method": "r²SCAN+rVV10", "program": "dft", "energy_above_hull_meV_per_atom": 37, "magnetic_order": "ferromagnetic", "kind_of_order_is_decided_in_this_method": false}, "notes_on_the_results": {"notes": ["In 10²¹ V/m², Vzz comes out as −20.1 (asymmetry 0.00) at Pu. That isn't given as a value, since the f shell may be partly filled, and this calculation can't be relied on for which of its orbitals are filled.", "By Löwdin's projections, Br's p orbital along the axis of Vzz holds 1.73 electrons, and the two across it 1.73 each on average. These counts move charge from anions to cations, so they compare only between sites with like neighbours, and to about 0.03 electron. In our tests an imbalance of under 0.2 electron followed the gradient poorly.", "The remaining notes are on the crystal's structure and ground state.", "The magnetic order is undecided, since the lowest states are too close to rank with confidence.", "Spin–orbit coupling takes the ground state's density of states at the Fermi level from 0.41 to 0.17 per eV per atom."]}, "run_times": {"this_property": ["r²SCAN+rVV10 single point with electric field gradients, 2 runs (3 atoms, spin-polarised): 60 s (5,184 k-points) and 2.3 min (13,456 k-points) on 16 vCPUs (Intel Xeon).", "r²SCAN+rVV10 single point (3 atoms, 2,890 k-points, spin-polarised): 33 s on 16 vCPUs (Intel Xeon).", "Together these used 62 vCPU-minutes."]}}